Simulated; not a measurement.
{"formula": "Tl3CaNi2F9", "space_group": "P-3m1", "property": "band gap", "method": {"name": "HSE06, without phonons or spin–orbit coupling, but for the values that name the coupling", "program": "dft", "known_error": "In our tests on 44 magnetic insulators of 3d metals, HSE06 missed the measured gap, mostly an edge of absorption, by 0.7 eV on average, and was usually too wide."}, "notes": ["Excitations within a partly filled d shell can absorb light far below this gap.", "That is with the moments along c, and is only an estimate, since a magnet's band edges may be other states in the two methods.", "The remaining notes are on the crystal's structure and ground state.", "r²SCAN+U can choose the wrong magnetic order, or give one to a crystal that really has none."], "structure": {"cell": {"a": 5.922, "c": 7.317}, "sites": [["Tl", "1a", 0, 0, 0], ["Tl", "2d", "1/3", "2/3", 0.3193], ["Ca", "1b", 0, 0, 0.5], ["Ni", "2d", "1/3", "2/3", 0.8421], ["F", "3e", 0.5, 0, 0], ["F", "6i", 0.1748, 0.8252, 0.6828]], "relaxed_in": "r²SCAN+U (U = 2.4 eV on Ni)", "starting_structure": "a calculated one from the Alexandria database"}, "values": {"band_gap_eV": 5.09, "gap_type": "indirect", "valence_top_at": "M", "conduction_bottom_at": "L", "least_direct_gap_eV": 5.22, "least_direct_gap_at": "L", "band_gap_with_spin_orbit_eV": 4.94, "sizes_of_the_largest_moments_within_atomic_spheres_μB": {"Ni": 1.76}}, "ground_state": {"method": "r²SCAN+U", "program": "dft", "energy_above_hull_meV_per_atom": 8, "band_gap_eV": 4.3, "band_gap_with_spin_orbit_eV": 4.15, "magnetic_order": "antiferromagnetic"}, "notes_on_the_results": {"notes": ["The gap with spin–orbit coupling is HSE06's, less the 0.15 eV that the coupling takes from the gap in r²SCAN+U on this structure."]}, "run_times": {"this_property": ["HSE06 single point with band energies (15 atoms, 36 k-points, bands at 2 k-points, spin-polarised): 81 s on 16 vCPUs (Intel Xeon)."]}}